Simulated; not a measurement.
{"formula": "V4NiGaC2", "space_group": "P-6m2", "property": "magnetic moments under pressure", "method": {"name": "r²SCAN, from cells of slightly less and more volume with the shape and atoms relaxed, at 0 K", "program": "dft", "known_error": "In our tests of r²SCAN on three strongly magnetic metals, the net moment's fall with pressure was within 12% of the measured one in two of them, but three times too small in YFe₂, and in 29 crystals whose d ln m/d ln V was 1 or more, another meta-GGA found no magnetic order in half, and typically differed by a factor of two in the rest."}, "caution": "The crystal's structure or ground state is in some doubt; see the notes after the results.", "structure": {"cell": {"a": 2.878, "c": 12.558}, "sites": [["V", "2g", 0, 0, 0.3318], ["V", "2h", "1/3", "2/3", 0.1532], ["Ni", "1a", 0, 0, 0], ["Ga", "1d", "1/3", "2/3", 0.5], ["C", "2i", "2/3", "1/3", 0.2424]], "relaxed_in": "r²SCAN", "starting_structure": "a calculated one from the Open Quantum Materials Database"}, "values": {"log_moment_slope_with_log_volume": null, "hydrostatic_bulk_modulus_GPa": 208}, "ground_state": {"method": "r²SCAN", "program": "dft", "energy_above_hull_meV_per_atom": 64, "magnetic_order": "ferromagnetic", "kind_of_order_is_decided_in_this_method": false}, "notes_on_the_results": {"notes": ["With 2% less and more volume (steps of 0.02 in ln V), and the shape and atoms relaxed, in the same magnetic order, the pressure changes by +4.36 and −3.97 GPa, which is a bulk modulus of 208 GPa. Each 1% of volume changes a by 0.33% and c by 0.34%.", "The moments are too weak for a slope, at 0.043 μB per atom. From the squeezed cell to the stretched one, the integral of the spin density's size is 0.038, 0.043 and 0.047 μB per atom.", "The remaining notes are on the crystal's structure and ground state.", "The magnetic order is undecided, since the lowest states are too close to rank with confidence. DFT often gives a metal weak moments that the real one lacks, so this one's may not be real."]}, "run_times": {"this_property": ["r²SCAN relaxation in a fixed cell, 5 runs (8 atoms, 1,156 k-points, spin-polarised): from 22 s (2 steps) to 50 s (4 steps) on 16 vCPUs (Intel Xeon), summing to 3.0 min."]}}